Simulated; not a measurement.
{"reaction": "MgCl(NEtMe) → MgCl + NEtMe", "what": "Loss of NEtMe from chloro(ethylmethylamido)magnesium as a radical, in the gas", "ligands": {"NEtMe": "ethylmethylamido"}, "about": "Each species is calculated as one uncharged molecule in vacuum, in its lowest form found, whatever its form in a real solid, liquid or vapour. Molecules are chosen to fill series, and some have never been made.", "series": ["Loss of NEtMe from MCl(NEtMe) as a radical, in the gas", "Loss of X from MgClX as a radical, in the gas", "Loss of NEtMe from Mg(NEtMe)Z as a radical, in the gas"], "method": {"program": "The DFT code, in Gaussian basis sets, with all electrons and scalar relativity (X2C).", "structures": "Shapes, conformers and spins were searched with the learned potential OrbMol-v2. The lowest few of each spin were then relaxed in PBE0-D3(BJ), which also gave the harmonic vibrations. That used x2c-TZVPPall on C and H, and the energies' basis on other atoms.", "energies": "Single points on those structures, each with a search for lower electronic states, in x2c-TZVPPall (quadruple zeta from K on) with added diffuse functions, and with no counterpoise correction. Open shells are unrestricted, and so is a singlet where that lowers it. Each species has the spin that is lowest in ωB97M-V, which is the main method. ωB97M(2) is a double hybrid.", "CCSD(T)": "On restricted Hartree–Fock orbitals, in x2c-TZVPPall, plus MP2's change on going to x2c-QZVPPall with added diffuse functions. Hf to Hg instead have cc-pwCVTZ-PP and cc-pwCVQZ-PP, with core potentials. The valence is correlated, with any shells just under it, and the rest is frozen. It isn't extrapolated to a complete basis.", "thermal_terms": "An ideal gas at 1 bar, of rigid rotors with PBE0-D3(BJ)'s unscaled harmonic vibrations. The entropy of modes under about 100 cm⁻¹ is damped by Grimme's formula. Only one conformer counts, so entropies and free energies of floppy molecules are rough. All the methods share these terms, and the spin–orbit shift.", "charges_and_bond_orders": "Intrinsic charges and spin populations come from the DFT code's own form of intrinsic atomic orbitals, and bond orders are Wiberg–Mayer indices in similar orbitals.", "spin_orbit_coupling": "Only degenerate radicals' first-order lowering is counted, from their PBE0 orbitals, or for a free atom from the DFT code's built-in PBE atom."}, "check_against_measurements": "This reaction counts as unchecked, as the check had too few cases like it. On 36 measured main-group bond enthalpies (nearly all to H, halogens or alkyls, and none of them to Ga or In), ωB97M-V is off by a mean of 10 kJ/mol (3.1%), and passes the marks that were set beforehand.", "check_of_the_search": "Of 139 random reactions that were searched again, with 2.5 times the effort and other random starts, 0 of 263 species and 2 of 32 saddles came out over 4 kJ/mol lower. The largest fall in a barrier was 41 kJ/mol (13%). The reaction enthalpies moved by a mean of 0.1 kJ/mol (0.04%). That leaves out 1 whose repeat hadn't ended.", "products_less_reactants": {"enthalpy_at_298_K_kJ_per_mol": {"ωB97M-V": 291.1, "PBE0-D3(BJ)": 267.9, "r²SCAN-D4": 261.6, "ωB97M(2)": 280.1, "CCSD(T)": 294.0}, "agreement": "The 5 values agree on its sign. They span 32 kJ/mol, or 11% of ωB97M-V's.", "its_parts_kJ_per_mol": {"ωB97M-V electronic energy": 298.7, "spin–orbit shift": 0.0, "PBE0-D3(BJ) zero-point energy": -9.4, "heating to 298 K": 1.8}, "PBE0-D3(BJ)_entropy_at_298_K_J_per_mol_K": 164, "ωB97M-V_Gibbs_energy_at_1_bar_kJ_per_mol": {"298 K": 242, "500 K": 209, "700 K": 175}, "D3(BJ)_dispersion's_part_of_PBE0's_value_kJ_per_mol": 8.7}, "the_broken_bond_in_PBE0-D3(BJ)": {"ligand": "NEtMe", "distances_Å": {"Mg–N": 1.89}, "bond_order": 0.39, "relaxed_force_constant_N_per_m": 268, "ligand's_intrinsic_charge_e": -0.79, "ligand's_Bader_charge_e": -0.82, "electronic_energy_to_part_the_unrelaxed_fragments_kJ_per_mol": 277, "their_relaxation_afterwards_kJ_per_mol": {"the rest": 0, "the ligand": -3}}, "ceilings_on_the_rate": {"method": "A rough ceiling, as no path was searched: the equilibrium constant, times the rate at which the two products would rejoin if every collision of hard spheres 5 Å across did so, and at most kT/h. A barrier to rejoining, a change of spin or the need to line up makes the real rate lower, perhaps by powers of ten. It's the forward rate alone, in the high-pressure limit, so a small molecule at a reactor's pressure can be far slower, and a surface far faster. The rates aren't checked against measurements, and an error of 10 kJ/mol changes one 8-fold at 300 °C. The methods share their entropies, whose error can be tenfold too, and isn't in the spread.", "200 °C": {"log10_of_the_rate_per_s": {"ωB97M-V": -13.7, "PBE0-D3(BJ)": -11.1, "r²SCAN-D4": -10.4, "ωB97M(2)": -12.5, "CCSD(T)": -14.0}, "spread_across_methods_in_powers_of_ten": 3.6, "in_ωB97M-V": {"set_by": "the products' parting", "ΔH_kJ_per_mol": 290, "log10_of_the_prefactor_of_exp(−ΔH/RT)_per_s": 18.3}}, "300 °C": {"log10_of_the_rate_per_s": {"ωB97M-V": -8.1, "PBE0-D3(BJ)": -6.0, "r²SCAN-D4": -5.4, "ωB97M(2)": -7.1, "CCSD(T)": -8.4}, "spread_across_methods_in_powers_of_ten": 3.0, "in_ωB97M-V": {"set_by": "the products' parting", "ΔH_kJ_per_mol": 289, "log10_of_the_prefactor_of_exp(−ΔH/RT)_per_s": 18.3}}, "400 °C": {"log10_of_the_rate_per_s": {"ωB97M-V": -4.2, "PBE0-D3(BJ)": -2.4, "r²SCAN-D4": -1.9, "ωB97M(2)": -3.3, "CCSD(T)": -4.4}, "spread_across_methods_in_powers_of_ten": 2.5, "in_ωB97M-V": {"set_by": "the products' parting", "ΔH_kJ_per_mol": 289, "log10_of_the_prefactor_of_exp(−ΔH/RT)_per_s": 18.2}}}, "species": [{"species": "MgCl(NEtMe)", "name": "chloro(ethylmethylamido)magnesium", "formula": "C3H8ClMgN", "spin": "singlet", "starts_relaxed": {"by the learned potential": 32, "by DFT, until clearly higher": 1}, "in_PBE0-D3(BJ)": {"bonds_to_the_centre": [{"ligand": "Cl", "count": 1, "distances_Å": {"Mg–Cl": 2.187}, "bond_order": 0.37, "relaxed_force_constant_N_per_m": 195, "ligand's_intrinsic_charge_e": -0.81}, {"ligand": "NEtMe", "count": 1, "distances_Å": {"Mg–N": 1.89}, "bond_order": 0.39, "relaxed_force_constant_N_per_m": 268, "ligand's_intrinsic_charge_e": -0.79}], "angles_degrees": {"Cl–Mg–N": [176]}, "centre's_charge_e": {"intrinsic": 1.6, "Bader": 1.68}, "dipole_moment_D": 2.56, "highest_filled_level_eV": -5.72, "orbital_gap_eV": 4.7, "zero_point_energy_kJ_per_mol": 289.7, "entropy_at_298_K_J_per_mol_K": 384, "strongest_harmonic_infrared_bands_[cm⁻¹,km/mol]": [[650, 82], [1226, 101], [2931, 76], [2945, 251], [2976, 112]], "atoms_Å": "Mg 0.000 0.000 0.000; Cl 1.742 -0.575 1.191; C -2.107 -1.655 -0.500; C -2.481 -0.372 -1.218; N -1.450 0.615 -1.045; C -1.752 1.852 -1.707; H -1.991 -1.485 0.580; H -1.174 -2.077 -0.903; H -2.861 -2.434 -0.604; H -3.452 -0.017 -0.830; H -2.651 -0.599 -2.285; H -1.878 1.726 -2.794; H -2.682 2.311 -1.334; H -0.953 2.583 -1.559"}}, {"species": "MgCl", "name": "magnesium monochloride", "formula": "ClMg", "spin": "doublet", "⟨S²⟩_in_ωB97M-V": 0.751, "starts_relaxed": {"by the learned potential": 8, "by DFT, until clearly higher": 1}, "in_PBE0-D3(BJ)": {"bonds_to_the_centre": [{"ligand": "Cl", "count": 1, "distances_Å": {"Mg–Cl": 2.211}, "bond_order": 0.33, "relaxed_force_constant_N_per_m": 173, "ligand's_intrinsic_charge_e": -0.87}], "centre's_charge_e": {"intrinsic": 0.87, "Bader": 0.87}, "centre's_intrinsic_spin_population": 0.88, "dipole_moment_D": 3.41, "highest_filled_level_eV": -5.79, "orbital_gap_eV": 2.95, "zero_point_energy_kJ_per_mol": 2.7, "entropy_at_298_K_J_per_mol_K": 234, "strongest_harmonic_infrared_bands_[cm⁻¹,km/mol]": [[452, 73]], "atoms_Å": "Mg 0.000 0.000 0.000; Cl 0.024 0.766 2.074"}}, {"species": "NEtMe", "name": "ethylmethylaminyl radical", "formula": "C3H8N", "smiles": "CC[N]C", "spin": "doublet", "⟨S²⟩_in_ωB97M-V": 0.754}], "run_times": ["search over shapes, conformers and spins, with the learned potential OrbMol-v2, 3 runs (2 to 14 atoms): 18 to 94 s each on 4 vCPUs (AMD EPYC, Intel Xeon).", "PBE0-D3(BJ) relaxations and vibrations, in the DFT code, 3 runs (2 to 14 atoms): 16 to 169 s each on 4 vCPUs (AMD EPYC).", "single points in four functionals, with PBE0's charges and bond orders, in the DFT code, 3 runs (2 to 14 atoms): 14 to 118 s each on 4 vCPUs (AMD EPYC).", "CCSD(T) in a triple-zeta basis, and MP2 in a quadruple-zeta one, in the DFT code (14 atoms): 60 s on 16 vCPUs (AMD EPYC).", "CCSD(T) in a triple-zeta basis, and MP2 in a quadruple-zeta one, in the DFT code (2 atoms): 9 s on 4 vCPUs (AMD EPYC).", "CCSD(T) in a triple-zeta basis, and MP2 in a quadruple-zeta one, in the DFT code (12 atoms): 94 s on 8 vCPUs (AMD EPYC).", "PBE0-D3(BJ) single points of the two unrelaxed fragments, in the DFT code (12 atoms): 8 s on 4 vCPUs (AMD EPYC)."]}